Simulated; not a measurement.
{"formula": "VAu3Al", "space_group": "P-1", "property": "plasma frequency and Fermi velocity", "method": {"name": "r²SCAN", "program": "The DFT code and BoltzTraP2 26.3.1", "known_error": "In our tests on 28 metals, its plasma frequencies missed the measured ones by 13% in the median and were mostly too high, most of all in the magnets Fe and FeSn, at 1.7 and 2.6 times the measured."}, "notes": ["BoltzTraP2 interpolated the bands from 2620 irreducible k-points. The sums over the Fermi surface are at 300 K, without spin–orbit coupling. The plasma frequency is Drude's, unscreened. All electrons are taken to have one mean free path λ, which isn't calculated. Correlations that make electrons heavier are left out.", "These are the figures of the magnetic order that is given, and can change much with that order.", "The remaining notes are on the crystal's structure and ground state.", "The crystal's structure is within 0.1 Å of space group C2/m.", "r²SCAN can give a metal moments that are too large, or that the real one lacks, and can choose the wrong order."], "caution": "The crystal's structure or ground state is in some doubt; see the notes after the results.", "structure": {"cell": {"a": 3.154, "b": 7.067, "c": 7.672, "alpha": 103.25, "beta": 101.85, "gamma": 90.09}, "sites": [["V", "2i", 0.0909, 0.045, 0.1788], ["Au", "2i", 0.305, 0.148, 0.6134], ["Au", "2i", 0.3065, 0.6584, 0.6123], ["Au", "2i", 0.4972, 0.7143, 0.9993], ["Al", "2i", 0.1124, 0.5569, 0.2245]], "relaxed_in": "r²SCAN", "starting_structure": "a calculated one from the Alexandria database"}, "values": {"plasma_frequency_eV": 2.97, "rms_fermi_velocity_1e5_m_per_s": 3.74, "resistivity_times_mean_free_path_1e-16_ohm_m2": 23.9, "lowest_plasma_frequency_eV": 2.21, "highest_plasma_frequency_eV": 3.9, "resistivity_times_mean_free_path_along_best_axis_1e-16_ohm_m2": 15.0, "resistivity_times_mean_free_path_along_worst_axis_1e-16_ohm_m2": 39.0}, "ground_state": {"method": "r²SCAN", "program": "dft", "energy_above_hull_meV_per_atom": 16, "magnetic_order": "antiferromagnetic"}, "notes_on_the_results": {"notes": ["The plasma frequency is 3.90 eV at 4° from a, 2.51 at 9° from b and 2.21 at 10° from the normal to the ab plane, with a root mean square of 2.97. On their own k-mesh, these sums have 0.39 states per eV and atom at the Fermi level.", "The resistivity times λ is 15.0 × 10⁻¹⁶ Ω m² at 3° from a, 30.3 at 2° from b and 39.0 at 4° from the normal to the ab plane, with a harmonic mean of 23.9.", "The remaining notes are on the crystal's structure and ground state.", "The crystal's relaxation began in space group P2_1/m with 10 atoms in the primitive cell, and didn't keep that symmetry.", "Against the structure on which the magnetic orders were first compared, the lowest one's relaxation strains the crystal by up to 12.1% and shifts atoms by up to 0.81 Å."]}, "run_times": {"this_property": ["r²SCAN single point with band energies, 14 runs (20 atoms, 324 k-points, spin-polarised): from 94 s (bands at 322 k-points) to 5.0 min (bands at 437 k-points) on 16 vCPUs, summing to 34 min.", "BoltzTraP2, band interpolation and Boltzmann transport, 4 runs (20 atoms): from 3 s (14 bands, 122 irreducible k-points) to 32 s (16 bands, 2,620 irreducible k-points) on 4 vCPUs (Intel Xeon), summing to 46 s.", "Together these used 9.2 vCPU-hours."]}}